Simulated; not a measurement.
{"formula": "Sc2PdPt2Zn", "space_group": "Ibam", "property": "optical response and colour of a metal", "method": {"name": "r²SCAN", "program": "dft", "known_error": "In our tests on 21 metals, its reflectance near 633 nm missed the measured one by 4 percentage points in the median, but by 19 to 28 in copper, TiN and AuAl₂, and in an earlier test by 38 in VN."}, "notes": ["The spectrum is that of independent particles, without local fields or spin–orbit coupling. The free electrons' damping isn't calculated, but taken as 0.1 eV. The transitions between bands are smeared by 0.1 eV, and their lifetimes, which would smooth peaks and dips, are left out.", "A reflectance is a flat surface's at normal incidence, and the colour is that of its mirror reflection in daylight. They and ε are means over polarisations. The film is free-standing and has that mean ε, and the sunlight is AM1.5G. The sphere is far smaller than the wavelength, and a value for a range is a mean over photon energy.", "The lowest plasmon is taken as the first energy at which ε₁ rises through zero with an ε₂ under 2, or under 5 if that zero is sharp. The strongest peak of energy loss can lie far higher. Over 8 eV ε₁ often grazes zero, so the plasmon can be many eV wide, and another zero could have counted. Its energy hasn't been tested against measurement."], "values": {"unscreened_plasma_energy_of_free_electrons_eV": 3.12, "least_unscreened_plasma_energy_over_polarisations_eV": 2.47, "polarisation_of_plasmon_and_onset": "along c", "lowest_plasmon_eV": 11.11, "interband_onset_eV": null, "reflectance_percent": {"450 nm": 52, "550 nm": 59, "633 nm": 60, "650 nm": 59}, "permittivity_at_633_nm": {"ε1": -2.4, "ε2": 26}, "interband_ε2": {"0.5 eV": 79, "0.75 eV": 64, "1 eV": 45, "1.25 eV": 31, "1.5 eV": 26, "2 eV": 26, "3 eV": 14, "5 eV": 8.2}, "plasmonic_quality_−ε1/ε2_at_633_nm": 0.09, "colour_CIELAB": {"L*": 81, "a*": 0, "b*": 5, "C*": 5}, "sunlight_absorbed_by_an_opaque_piece_percent": 40, "daylight_through_a_10_nm_film_percent": 21, "width_of_hyperbolic_range_eV": 0.0, "absorption_of_a_small_sphere_in_water_um2_per_um3": {"400 to 700 nm": 15, "700 to 1350 nm": 4.7}, "mean_interband_ε2_from_800_to_2500_nm": 47}, "structure": {"cell": {"a": 5.387, "b": 14.137, "c": 5.47}, "sites": [["Sc", "8j", 0.2167, 0.1746, 0], ["Pd", "4a", 0, 0, 0.25], ["Pt", "8j", 0.2148, 0.3648, 0], ["Zn", "4b", 0.5, 0, 0.25]], "relaxed_in": "r²SCAN", "starting_structure": "a calculated one from the Alexandria database"}, "ground_state": {"method": "r²SCAN", "program": "dft", "energy_above_hull_meV_per_atom": 82, "magnetic_order": "none"}, "notes_on_the_results": {"notes": ["The free electrons' plasma energy is 3.12 eV (3.2 along a, 2.5 along b and 3.6 along c). The plasmon is given for light polarised along c, where the crystal conducts best. That polarisation's ε₁ first rises through zero at 0.94 eV, but with an ε₂ of 34 that is too damped to count as a plasmon. The lowest zero that is sharp, or has little loss, is the plasmon at 11.11 eV.", "For light polarised along c, the ε₂ of the transitions between bands is already over 1 at 0.3 eV, the lowest energy that is looked at, so no onset is given. A clear window, in which it stays under 1 just above the plasmon, is looked for only where the plasmon lies under 5 eV.", "At 633 nm, by axis, ε is −5.1 + 24i along a, 0.65 + 23i along b and −2.9 + 32i along c. Depending on the polarisation, it reflects 61% along a, 56% along b and 63% along c, a contrast of 7 points.", "The absorption of a small sphere of it in water has no strong, clear peak between 0.5 and 5 eV, but rises to 64 μm² per μm³ by 5 eV. The sphere's plasmon needs ε₁ near −3.5 and a small ε₂.", "From 0.94 eV to 2.00 eV, ε₁ is negative for one polarisation and positive for another, and that is the widest of several such stretches. But to count as hyperbolic it has to be larger in size than ε₂ in both, and no such range is 0.05 eV wide. Within that stretch it comes nearest at 1.46 eV, where ε is −3.5 + 32i along a, −5.2 + 23i along b and 5.8 + 24i along c."]}, "run_times": {"this_property": ["r²SCAN single point with independent-particle optics (12 atoms, 288 k-points, 144-point k-mesh for the optics, 202 bands, k·p interpolation between the k-points): 3.0 min on 4 vCPUs (Intel Xeon)."]}}